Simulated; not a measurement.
{"formula": "TmNi2Ge2", "space_group": "I4/mmm", "property": "relaxed structure and formation energy", "method": {"name": "r²SCAN", "program": "our DFT code", "known_error": "On compounds of trivalent lanthanides with 4f in the core in our tests, it missed measured volumes by 1.5% and five formation enthalpies by 0.1 eV per atom on average. Its competing phases and elements may have used one too. Put on one zero, their energies agreed within 0.13 meV per atom in nine of ten, but about one magnetic run in fifty ended in another state."}, "notes": ["A learned potential took the relaxation's first steps, and DFT finished it. No distortion of lower symmetry was looked for, except any that an order of spins or orbitals brings, so the crystal may be unstable against one.", "The hull is built from a list of measured and predicted phases of these elements, in the same method. Most of those were relaxed by a learned potential and then loosely by DFT, which in a few left the potential's cell as it was.", "The states at the Fermi level are averaged over about 0.1 eV.", "The formation energy is relative to hcp Tm (taken without spin, though weak 5d moments would lower it by about 25 meV per atom), ferromagnetic fcc Ni and diamond Ge.", "Our list of phases has no other structure of this formula, so none was compared.", "Tm is calculated as trivalent, with its 4f electrons held in the core, so their moment and levels are left out. Its PAW file is pslibrary's, regenerated with an added f projector that was set by agreement with VASP.", "Holding 4f in the core leaves false steps in formation energy from one lanthanide to the next. The energy above the hull mostly cancels these steps. A frozen 4f shell overstates the lanthanides' contraction. In our r²SCAN tests against measured cells, insulators' volumes were typically 2% too large with Pr or Nd and 1 to 2% too small with Dy to Tm, against 0.5% too large with Y, La or Lu."], "values": {"formation_energy_eV_per_atom": -0.698, "energy_above_hull_meV_per_atom": 0, "band_gap_eV": 0.0, "states_at_fermi_level_per_eV_per_atom": 0.59, "unenhanced_sommerfeld_coefficient_mJ_per_K2_per_mol_of_atoms": 1.4, "density_g_per_cm3": 9.23, "volume_Å3_per_atom": 15.52, "magnetic_order_without_4f_moments": "none", "dimensions_of_bonding": 3, "is_polar": false, "nearest_neighbours_Å": {"Ni–Ge": 2.32, "Tm–Ge": 3.09}, "neighbours": {"Tm": "8 Ge at 3.09 Å and 8 Ni at 3.14 Å [2 more Ge at 3.59 Å]", "Ni": "4 Ge at 2.32 Å, 4 Ni at 2.83 Å and 4 Tm at 3.14 Å", "Ge": "4 Ni at 2.32 Å, 1 Ge at 2.48 Å and 4 Tm at 3.09 Å [1 more Tm at 3.59 Å]"}, "lowest_mixture_of_other_formulas": [{"formula": "TmNi3Ge2", "space_group": "P6/m", "share_of_atoms": 0.6, "formation_energy_eV_per_atom": -0.63, "structure_is_from": "the Materials Project"}, {"formula": "TmNiGe2", "space_group": "Immm", "share_of_atoms": 0.4, "formation_energy_eV_per_atom": -0.716, "structure_is_from": "the Materials Project"}], "energy_above_that_mixture_meV_per_atom": -34}, "structure": {"cell": {"a": 4.008, "c": 9.662}, "sites": [["Tm", "2a", 0, 0, 0], ["Ni", "4d", 0, 0.5, 0.25], ["Ge", "4e", 0, 0, 0.3719]], "relaxed_in": "r²SCAN", "before_relaxation": {"source": "a calculated one from the Materials Project", "space_group": "I4/mmm", "cell": {"a": 4.008, "c": 9.669}, "sites": [["Tm", "2a", 0, 0, 0], ["Ni", "4d", 0, 0.5, 0.25], ["Ge", "4e", 0, 0, 0.372]]}}, "notes_on_the_results": {"notes": ["The relaxed crystal is itself among the listed phases, one from the Materials Project, and the Materials Project or the COD lists a sample in its space group.", "No lower state came from starting with parallel or opposed spins."]}, "run_times": {"relaxation_and_ground_state": ["The learned potential PET-OMat, first guess at the structure, which DFT may not use (5 atoms): 8 s on 4 vCPUs (AMD EPYC).", "Our DFT code, r²SCAN single point, 13 runs: from 5 s (5 atoms, 400 k-points, light settings) to 35 s (10 atoms, 216 k-points, spin-polarised, light settings) on 4 vCPUs, summing to 2.7 min.", "Our DFT code, r²SCAN relaxation (5 atoms, 512 k-points, 5 steps): 12 s on 4 vCPUs (AMD EPYC).", "Our DFT code, r²SCAN single point with band energies (5 atoms, 576 k-points, bands at 284 k-points): 21 s on 4 vCPUs (AMD EPYC).", "Together these used 14 vCPU-minutes."]}}